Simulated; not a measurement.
{"step": "Al(C2H5)2* + ScI3* → Al(C2H5)2I* + ScI2*", "face": "Al₃Sc(111)", "about": "Part of a network of reactions for the thermal atomic layer deposition of Al3Sc on itself. The slab was cut from the crystal at rev-vdW-DF2's lattice (a = 4.094 Å), and is 7.3 Å thick, with its lowest 50% of atoms held and Al and Sc outermost. In rev-vdW-DF2 it had the lowest surface energy of 9 endings of 5 low-index faces that aren't polar, each in its smallest cell, at chemical potentials midway between those of the film's equilibria with its two neighbouring solids. In rev-vdW-DF2's tests of this slab with Cl, CO and an adatom, a finer k-mesh than the energies' moved an energy of adsorption by up to 0.03 eV (2.3%), a wider cell (where the site was the same) by 0.04 eV (2.8%), and more held layers by 0.11 eV (7.6%), where the percentages are of those energies' mean size.", "method": "Plane-wave PAW DFT in our DFT code. rev-vdW-DF2 made the structures and vibrations, from starts that learned potentials proposed, and r²SCAN+rVV10, optB88-vdW and RPBE are single points on those structures. optB88-vdW is close kin to rev-vdW-DF2, so their agreement shows little, and RPBE has no dispersion, so it binds large fragments too weakly. A star marks what is adsorbed. Each fragment is alone in its cell on a clean face, where a film that grows is crowded and rough. Energies are electronic, with no zero-point energy unless they say so. The slab is Al84Sc28, with its lowest 56 atoms held, in a cell of 2.03 nm² by 25 Å, with a dipole correction. Its k-mesh is 2×2 shifted for structures and 2×2 shifted for energies, which are extrapolated from a Gaussian smearing of 0.2 eV. Each energy had a search for lower electronic states. rev-vdW-DF2's also tested for a magnet, and the other methods have spin only where it found one. Wavenumbers are with the slab held still, so by the reduced mass the stretch of a bond to one of its atoms is too low, by up to about half where that atom is much the lighter. Reactants and products are each at their lowest found, and apart, from runs that aren't among those timed here. For a metal complex that any cycle doses, a whole silane, H2, O2, O3 and N2O, that is only among the forms in which it lands from the gas. Atoms count as bonded within 1.22 times the sum of their covalent radii plus 0.1 Å, and hollows of different stacking aren't told apart.", "search": "The learned potential PET-MAD began 18 scans and 40 guesses with the bonds half made, and refined the lowest, which it also tried at 24 other places. Another learned potential climbed from 32 copies of the lowest tops. DFT tried 5 of the lowest paths, and a lower one may exist. Moves between sites and conformers are taken to be faster than the step. One calculator jumped between all these structures, which is the likely cause of any warning on its trajectory's energy.", "known_errors": ["Against 15 barriers of small molecules on Ru, Rh, Ir and NiAl, derived from measurements (three are those of functionals that match molecular beams, one of them RPBE), the mean absolute error was 0.41 eV (46% of the mean size) in rev-vdW-DF2, 0.50 (55%) in r²SCAN+rVV10, 0.35 (39%) in optB88-vdW and 0.16 (18%) in RPBE. On average rev-vdW-DF2 put the 7 from the gas 0.56 eV (77%) too low, the 5 splittings on the surface 0.29 eV (31%) too low and the 3 recombinations 0.28 eV (22%) too high. In rev-vdW-DF2, 29 differences between them of over 0.2 eV (0.87 on average) were 58% off, and 86% had the right sign. So rev-vdW-DF2 missed our pass mark (0.2 eV and 25%, with differences under 50% off and 85% right in sign). RPBE met it. Trends between faces are barely tested. No measured case had a halogen, a precursor or a large ligand, or was on Mo or a silicide.", "In all 26 whole reactions that were checked against tabulated enthalpies (of metal halides, carbonyls and RuO₄), all four methods put the way from the gaseous precursor to the film too far uphill, by a mean 1.6 to 1.9 eV a molecule (47% to 57% of the mean size). Their spread doesn't show this error, and how it's shared among the steps is unknown.", "A random 162 steps were searched again on PET-MAD alone, about three times as hard and from another seed. In rev-vdW-DF2 its top was over 0.1 eV lower (about 14% of a typical barrier) in 24, and that much higher in 11. Only 10 of the lower ones were converged saddles that lead to the products, and those were at most 0.5 eV lower.", "As a test of the program alone, VASP made r²SCAN+rVV10 single points on the same structures for 1099 steps of smaller fragments without spin. Its barriers differed from our DFT code's by a mean 0.004 eV (0.6% of their mean size), and by at most 0.03."], "outcome": "The top is a saddle that was converged on DFT's forces, with a negative curvature along its mode. DFT relaxations from its two sides gave the structures before and after it. Those could stop at 0.05 eV/Å, so either may be a shelf and no true minimum.", "top_above_the_reactants_eV": {"r²SCAN+rVV10": 1.28, "optB88-vdW": 1.22, "RPBE": 1.3}, "rates": {"about": "By transition-state theory, at kT/h over the highest in free energy of the top and the two sides, with no tunnelling, diffusion or count of equivalent paths. Where two fragments meet, a constant is per site, and is to be multiplied by both coverages. The adsorbate's atoms vibrate harmonically on a rigid slab, with imaginary modes and those under 50 cm⁻¹ raised to that, which understates the entropy of what is loosely bound.", "°C": [200, 300, 400], "forward": {"rev-vdW-DF2_zero_point_change_to_the_top_eV": -0.02, "rev-vdW-DF2_prefactor_over_the_top_at_300_°C_per_s": "1.6e+12", "log10_rate_constant_per_s": {"rev-vdW-DF2": [-0.6, 1.7, 3.3], "r²SCAN+rVV10": [-1.3, 1.1, 2.7], "optB88-vdW": [-0.6, 1.6, 3.2], "RPBE": [-1.4, 0.9, 2.6], "range": [0.8, 0.8, 0.7], "range_without_RPBE": [0.7, 0.6, 0.6]}}, "backward": {"rev-vdW-DF2_zero_point_change_to_the_top_eV": -0.01, "rev-vdW-DF2_prefactor_over_the_top_at_300_°C_per_s": "2.0e+12", "log10_rate_constant_per_s": {"rev-vdW-DF2": [6.8, 7.8, 8.4], "r²SCAN+rVV10": [6.3, 7.4, 8.1], "optB88-vdW": [7.1, 8.0, 8.6], "RPBE": [6.7, 7.7, 8.4], "range": [0.8, 0.6, 0.5], "range_without_RPBE": [0.8, 0.6, 0.5]}}}, "in_rev-vdW-DF2": {"apart": {"Al(C2H5)2*": "Al to 2 Al and 1 Sc; C to 1 Sc; H to 1 Sc", "ScI3*": "Sc to 3 Al; I to 1 Sc (×3)", "Al(C2H5)2I*": "Al to 2 Al and 1 Sc; C to 1 Sc; H to 1 Sc; I to 1 Al and 1 Sc", "ScI2*": "Sc to 3 Al; I to 1 Sc (×2)"}, "along_the_path": {"before": {"eV_against_the_top_on_the_structures_mesh": -1.26, "parting_Sc16–I18_Å": 2.84, "forming_Al1–I18_Å": 4.75, "bonded": "Al to 2 Al and 1 Sc; C to 1 Sc; H to 1 Sc; Sc to 3 Al; I to 1 Sc (×3)"}, "top": {"eV_against_the_top_on_the_structures_mesh": 0.0, "parting_Sc16–I18_Å": 4.79, "forming_Al1–I18_Å": 2.89, "bonded": "Al to 1 Al and 1 Sc; Sc to 3 Al; I to 1 Sc (×2); I to 1 Al"}, "after": {"eV_against_the_top_on_the_structures_mesh": -0.17, "parting_Sc16–I18_Å": 5.32, "forming_Al1–I18_Å": 2.99, "bonded": "Al to 2 Al and 1 Sc; Sc to 3 Al; I to 1 Sc (×2); I to 1 Al and 1 Sc"}}, "at_the_top": {"bonds_to_the_slab_Å": {"Al1–Al(s)": [2.73], "Al1–Sc(s)": [2.96], "Sc16–Al(s)": [2.73, 2.9, 2.91], "I17–Sc(s)": [3.03], "I18–Al(s)": [2.82], "I19–Sc(s)": [3.02]}, "own_bonds_Å": {"Al1–C2": 2.02, "C2–C5": 1.54, "Al1–C9": 1.98, "C9–C12": 1.53, "Sc16–I17": 2.81, "Al1–I18": 2.89, "Sc16–I19": 2.8}, "bader_charge_e": -0.55, "bader_charges_e": {"Al1": 1.57, "C2": -0.68, "C5": 0.02, "C9": -0.65, "C12": 0.03, "Sc16": 1.36, "I17": -0.65, "I18": -0.69, "I19": -0.64}, "work_function_eV": {"clean": 4.43, "with_it": 4.32}, "d_band_centre_of_the_bonded_atoms_when_clean_eV": 1.96, "largest_move_of_a_slab_atom_Å": 0.27, "wavenumbers_cm-1": "30i 23 26 36 42 47 63 65 69 69 76 86 96 103 118 122 143 145 155 216 227 227 229 238 291 496 532 581 607 886 899 928 940 972 995 1153 1168 1201 1213 1340 1353 1357 1387 1423 1432 1440 1441 2743 2845 2907 2914 2925 2940 2951 2967 2983 2984"}}, "notes": ["Whatever has over nine atoms other than H, or touched its own image, is in a wider cell than the rest. Each energy is taken against its own cell's clean slab."], "run_times": ["a search for a fragment's poses with the learned potential PET-MAD (127 atoms): 1,286 s on 16 vCPUs (Intel Xeon).", "a search for a step's saddles with the learned potential PET-MAD (131 atoms): 1,976 s on 16 vCPUs (Intel Xeon).", "rev-vdW-DF2 search for a saddle and its ends in our DFT code, with the learned potential PET-MAD choosing the steps, 3 runs (131 atoms): 1,856 to 4,823 s each on 16 vCPUs (AMD EPYC, Intel Xeon).", "rev-vdW-DF2 relaxation of a slab in our DFT code (112 atoms): 53 s on 16 vCPUs (AMD EPYC).", "rev-vdW-DF2 single point on a slab in our DFT code, with a search for lower electronic states, 3 runs (112 to 131 atoms): 30 to 324 s each on 16 vCPUs (AMD EPYC, Intel Xeon).", "r²SCAN+rVV10 single point on a slab in our DFT code, with a search for lower electronic states, 2 runs (112 to 131 atoms): 107 to 126 s each on 16 vCPUs (AMD EPYC).", "optB88-vdW single point on a slab in our DFT code, with a search for lower electronic states, 2 runs (112 to 131 atoms): 41 to 43 s each on 16 vCPUs (AMD EPYC).", "RPBE single point on a slab in our DFT code, with a search for lower electronic states, 2 runs (112 to 131 atoms): 31 to 43 s each on 16 vCPUs (AMD EPYC, Intel Xeon).", "searches for saddles and their ends with a learned potential, and not DFT (131 atoms): 48 s on one shared H100.", "rev-vdW-DF2 relaxation of a held top in our DFT code, with the learned potential PET-MAD choosing the steps, 2 runs (131 atoms): 98 to 272 s each on 16 vCPUs (AMD EPYC, Intel Xeon).", "rev-vdW-DF2 force constants of an adsorbate by finite differences in our DFT code, 4 runs (131 atoms): 445 to 1,271 s each on 16 vCPUs (AMD EPYC)."]}